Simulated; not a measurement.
{"formula": "V3Sn", "space_group": "Cmcm", "property": "lattice thermal conductivity", "of": {"temperature_K": 300}, "method": {"name": "harmonic phonons by finite displacements in r²SCAN", "program": "Our DFT code for the forces and phonopy 4.13 for the interpolation, with our own scripts for the force constants and sums", "known_error": "In our tests of r²SCAN, 11 of 136 crystals with a measured structure had an imaginary mode, and in 7 crystals whose lowest mode was at 20i to 73i cm⁻¹, VASP's lay within 9 cm⁻¹ of it."}, "notes": ["The electrons are smeared by 0.15 eV, which weakens any anomaly that comes from the Fermi surface.", "The k-points can move a metal's low modes far: in our tests a denser mesh raised one by half in one metal, and made a large imaginary one real in another.", "The spectrum is that of this magnetic state, and weak moments that the real metal lacks could hide an instability.", "Wavevectors q are in the reciprocal axes of the conventional cell.", "The values leave out spin–orbit coupling.", "The remaining notes are on the crystal's structure and ground state.", "A real form can lie above another if it is made at high pressure or temperature. DFT can also misrank two forms, as r²SCAN puts rutile above anatase, and hcp Co above bcc.", "r²SCAN can give a metal moments that are too large, or that the real one lacks, and can choose the wrong order."], "caution": "Some of these results are doubtful; see the notes after them.", "structure": {"cell": {"a": 5.556, "b": 9.977, "c": 4.522}, "sites": [["V", "4c", 0, 0.1637, 0.25], ["V", "8g", 0.2172, 0.9284, 0.25], ["Sn", "4c", 0, 0.6665, 0.25]], "relaxed_in": "r²SCAN", "starting_structure": "a measured one from the Crystallography Open Database"}, "values": {"conductivity_W_per_m_K": null}, "ground_state": {"method": "r²SCAN", "program": "our DFT code", "energy_above_hull_meV_per_atom": 52, "magnetic_order": "ferrimagnetic"}, "notes_on_the_results": {"notes": ["No conductivity was calculated, since the Boltzmann equation needs every phonon to be real.", "The imaginary modes weren't calculated again with more k-points, although too few can make one where the bands are steep.", "There are imaginary modes at 4 of the 6 wavevectors that were calculated. The lowest calculated mode is 245i cm⁻¹ at q = (1/2, 1/2, 0). It has 99% of its kinetic energy on V, and moves the atoms mostly along a. V moves furthest. So in r²SCAN the crystal would distort at 0 K, but that functional can invent such a mode in a magnetic metal. In our test it gave a stable ferromagnet (hcp Co) a mode of about 250i cm⁻¹ in two codes, where PBEsol has a real one at 266 cm⁻¹.", "The remaining notes are on the crystal's structure and ground state.", "The crystal's relaxation began in space group P6_3/mmc with 8 atoms in the primitive cell, and didn't keep that symmetry.", "The crystal lies 52 meV per atom above another structure of this formula, a measured one (COD 1540204) in space group Pm-3n."]}, "run_times": {"this_property": ["Our DFT code, r²SCAN single point, 35 runs (spin-polarised): from 16 s (8 atoms, 720 k-points) to 4.0 min (16 atoms, 360 k-points) on 16 vCPUs (AMD EPYC), summing to 79 min.", "phonopy, phonon spectrum and thermal properties from given force constants (8 atoms): 2 s on 4 vCPUs (AMD EPYC).", "phonopy, phonon density of states from given force constants (8 atoms): 2 s on 4 vCPUs (AMD EPYC).", "Together these used 21 vCPU-hours."]}}